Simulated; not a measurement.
{"formula": "C16H18N2O3", "space_group": "P2_1", "property": "electric field gradients and quadrupole couplings", "method": {"name": "r²SCAN+rVV10", "program": "dft", "known_error": "In our tests on 74 crystals, 83 quadrupole couplings of various elements lay typically 10% from the measured ones, and within 25% four times in five, though small ones can be far off."}, "notes": ["The gradients are for atoms at rest. Vzz is the tensor's principal value of largest size. A coupling is the size of eQVzz/h, for the isotope's tabulated quadrupole moment Q (Stone, IAEA, INDC(NDS)-0833, 2021). A site's number counts its element's sites in the structure's order.", "Our tests had no ²H, and no ¹⁴N in a molecule. Where water or a CH₃, NH₃ or NH₄ group turns, a measured coupling is an average, and can be far smaller.", "The remaining notes are on the crystal's structure and ground state.", "In a crystal of molecules, the gap in r²SCAN+rVV10 was typically 35 to 45% narrower than by G₀W₀ in our tests."], "caution": "Some of these results are doubtful; see the notes after them.", "values": {"sites": {"C1": {"Vzz_1e21_V_per_m2": 4.5, "asymmetry": 0.02}, "C2": {"Vzz_1e21_V_per_m2": 2.15, "asymmetry": 0.28}, "C3": {"Vzz_1e21_V_per_m2": 3.26, "asymmetry": 0.23}, "C4": {"Vzz_1e21_V_per_m2": -3.36, "asymmetry": 0.31}, "C5": {"Vzz_1e21_V_per_m2": 2.47, "asymmetry": 0.21}, "C6": {"Vzz_1e21_V_per_m2": 2.91, "asymmetry": 0.37}, "C7": {"Vzz_1e21_V_per_m2": 2.88, "asymmetry": 0.29}, "C8": {"Vzz_1e21_V_per_m2": 3.08, "asymmetry": 0.03}, "C9": {"Vzz_1e21_V_per_m2": 2.04, "asymmetry": 0.16}, "C10": {"Vzz_1e21_V_per_m2": 2.8, "asymmetry": 0.15}, "C11": {"Vzz_1e21_V_per_m2": -2.71, "asymmetry": 0.21}, "C12": {"Vzz_1e21_V_per_m2": 2.48, "asymmetry": 0.13}, "C13": {"Vzz_1e21_V_per_m2": 2.98, "asymmetry": 0.21}, "C14": {"Vzz_1e21_V_per_m2": 2.35, "asymmetry": 0.24}, "C15": {"Vzz_1e21_V_per_m2": 2.92, "asymmetry": 0.14}, "C16": {"Vzz_1e21_V_per_m2": 2.98, "asymmetry": 0.08}, "H1": {"Vzz_1e21_V_per_m2": 2.66, "asymmetry": 0.08, "isotope": "2H", "quadrupole_coupling_size_MHz": 0.184, "highest_NQR_line_MHz": 0.142}, "H2": {"Vzz_1e21_V_per_m2": 2.52, "asymmetry": 0.05, "isotope": "2H", "quadrupole_coupling_size_MHz": 0.174, "highest_NQR_line_MHz": 0.133}, "H3": {"Vzz_1e21_V_per_m2": 2.76, "asymmetry": 0.08, "isotope": "2H", "quadrupole_coupling_size_MHz": 0.191, "highest_NQR_line_MHz": 0.147}, "H4": {"Vzz_1e21_V_per_m2": 2.67, "asymmetry": 0.08, "isotope": "2H", "quadrupole_coupling_size_MHz": 0.184, "highest_NQR_line_MHz": 0.142}, "H5": {"Vzz_1e21_V_per_m2": 2.8, "asymmetry": 0.09, "isotope": "2H", "quadrupole_coupling_size_MHz": 0.194, "highest_NQR_line_MHz": 0.15}, "H6": {"Vzz_1e21_V_per_m2": 2.89, "asymmetry": 0.07, "isotope": "2H", "quadrupole_coupling_size_MHz": 0.199, "highest_NQR_line_MHz": 0.153}, "H7": {"Vzz_1e21_V_per_m2": 3.69, "asymmetry": 0.14, "isotope": "2H", "quadrupole_coupling_size_MHz": 0.255, "highest_NQR_line_MHz": 0.2}, "H8": {"Vzz_1e21_V_per_m2": 2.87, "asymmetry": 0.04, "isotope": "2H", "quadrupole_coupling_size_MHz": 0.199, "highest_NQR_line_MHz": 0.151}, "H9": {"Vzz_1e21_V_per_m2": 2.68, "asymmetry": 0.07, "isotope": "2H", "quadrupole_coupling_size_MHz": 0.185, "highest_NQR_line_MHz": 0.142}, "H10": {"Vzz_1e21_V_per_m2": 2.75, "asymmetry": 0.06, "isotope": "2H", "quadrupole_coupling_size_MHz": 0.19, "highest_NQR_line_MHz": 0.145}, "H11": {"Vzz_1e21_V_per_m2": 2.81, "asymmetry": 0.06, "isotope": "2H", "quadrupole_coupling_size_MHz": 0.194, "highest_NQR_line_MHz": 0.148}, "H12": {"Vzz_1e21_V_per_m2": 2.93, "asymmetry": 0.09, "isotope": "2H", "quadrupole_coupling_size_MHz": 0.203, "highest_NQR_line_MHz": 0.156}, "H13": {"Vzz_1e21_V_per_m2": 3.38, "asymmetry": 0.21, "isotope": "2H", "quadrupole_coupling_size_MHz": 0.234, "highest_NQR_line_MHz": 0.188}, "H14": {"Vzz_1e21_V_per_m2": 3.05, "asymmetry": 0.24, "isotope": "2H", "quadrupole_coupling_size_MHz": 0.211, "highest_NQR_line_MHz": 0.171}, "H15": {"Vzz_1e21_V_per_m2": 2.9, "asymmetry": 0.05, "isotope": "2H", "quadrupole_coupling_size_MHz": 0.2, "highest_NQR_line_MHz": 0.153}, "H16": {"Vzz_1e21_V_per_m2": 2.84, "asymmetry": 0.07, "isotope": "2H", "quadrupole_coupling_size_MHz": 0.196, "highest_NQR_line_MHz": 0.151}, "H17": {"Vzz_1e21_V_per_m2": 2.84, "asymmetry": 0.06, "isotope": "2H", "quadrupole_coupling_size_MHz": 0.196, "highest_NQR_line_MHz": 0.15}, "H18": {"Vzz_1e21_V_per_m2": 2.88, "asymmetry": 0.06, "isotope": "2H", "quadrupole_coupling_size_MHz": 0.199, "highest_NQR_line_MHz": 0.153}, "O1": {"Vzz_1e21_V_per_m2": -16.5, "asymmetry": 1.0, "isotope": "17O", "quadrupole_coupling_size_MHz": 10.2, "highest_NQR_line_MHz": 2.7}, "O2": {"Vzz_1e21_V_per_m2": 17.2, "asymmetry": 0.76, "isotope": "17O", "quadrupole_coupling_size_MHz": 10.6, "highest_NQR_line_MHz": 2.92}, "O3": {"Vzz_1e21_V_per_m2": -12.6, "asymmetry": 0.94, "isotope": "17O", "quadrupole_coupling_size_MHz": 7.78, "highest_NQR_line_MHz": 2.08}, "N1": {"Vzz_1e21_V_per_m2": -9.1, "asymmetry": 0.23, "Vzz_axis": "at 89° to the line to its nearest atom, an H", "isotope": "14N", "quadrupole_coupling_size_MHz": 4.5, "highest_NQR_line_MHz": 3.64}, "N2": {"Vzz_1e21_V_per_m2": -8.66, "asymmetry": 0.32, "Vzz_axis": "at 88° to the line to its nearest atom, an H", "isotope": "14N", "quadrupole_coupling_size_MHz": 4.28, "highest_NQR_line_MHz": 3.56}}}, "structure": {"cell": {"a": 6.704, "b": 8.709, "c": 11.521, "beta": 94.07}, "sites": [["C", "2a", 0.031, 0, 0.0409], ["C", "2a", 0.026, 0.2386, 0.7821], ["C", "2a", 0.0291, 0.7649, 0.6038], ["C", "2a", 0.0399, 0.6376, 0.1348], ["C", "2a", 0.1002, 0.7805, 0.3124], ["C", "2a", 0.1765, 0.2258, 0.3534], ["C", "2a", 0.19, 0.724, 0.6967], ["C", "2a", 0.2336, 0.8246, 0.7892], ["C", "2a", 0.2321, 0.5765, 0.1491], ["C", "2a", 0.2908, 0.5841, 0.6945], ["C", "2a", 0.2946, 0.7213, 0.3269], ["C", "2a", 0.3592, 0.6188, 0.2447], ["C", "2a", 0.3739, 0.7857, 0.8788], ["C", "2a", 0.4331, 0.1988, 0.5165], ["C", "2a", 0.4322, 0.5453, 0.7842], ["C", "2a", 0.4736, 0.6458, 0.8768], ["H", "2a", 0.0074, 0.3894, 0.9996], ["H", "2a", 0.0504, 0.6966, 0.5254], ["H", "2a", 0.0484, 0.8593, 0.3768], ["H", "2a", 0.0964, 0.5445, 0.9154], ["H", "2a", 0.1575, 0.9853, 0.1044], ["H", "2a", 0.1763, 0.2848, 0.7938], ["H", "2a", 0.1557, 0.9651, 0.571], ["H", "2a", 0.1566, 0.9338, 0.7897], ["H", "2a", 0.1889, 0.2796, 0.2685], ["H", "2a", 0.1903, 0.1018, 0.343], ["H", "2a", 0.2589, 0.5062, 0.6218], ["H", "2a", 0.2862, 0.4977, 0.086], ["H", "2a", 0.3822, 0.3926, 0.421], ["H", "2a", 0.3885, 0.884, 0.45], ["H", "2a", 0.4045, 0.8643, 0.9511], ["H", "2a", 0.4171, 0.117, 0.0528], ["H", "2a", 0.5104, 0.4363, 0.7817], ["H", "2a", 0.5093, 0.5725, 0.254], ["O", "2a", 0.0215, 0.9242, 0.5771], ["O", "2a", 0.0936, 0.1063, 0.9568], ["O", "2a", 0.3912, 0.0617, 0.5369], ["N", "2a", 0.3389, 0.282, 0.4306], ["N", "2a", 0.4185, 0.7763, 0.4212]], "relaxed_in": "r²SCAN+rVV10", "starting_structure": "a measured one from the Crystallography Open Database"}, "ground_state": {"method": "r²SCAN+rVV10", "program": "dft", "energy_above_hull_meV_per_atom": 166, "magnetic_order": "none"}, "notes_on_the_results": {"notes": ["By Löwdin's projections, N1's p orbital along the axis of Vzz holds 1.65 electrons, and the two across it 1.23 each on average; N2's p orbital along the axis of Vzz holds 1.64 electrons, and the two across it 1.24 each on average. These counts move charge from anions to cations, so they compare only between sites with like neighbours, and to about 0.03 electron. In our tests such counts followed large changes of a gradient, but not always those of about 10%.", "Where the asymmetry is near 1, Vzz's sign and axis say little.", "The remaining notes are on the crystal's structure and ground state.", "Its volume ends 7% smaller than in the measured structure from which it began. The calculation leaves out thermal and zero-point expansion."]}, "run_times": {"this_property": ["r²SCAN+rVV10 single point with electric field gradients (78 atoms, 72 k-points): 37 s on 16 vCPUs (AMD EPYC).", "r²SCAN+rVV10 single point (78 atoms, 72 k-points): 53 s on 16 vCPUs (AMD EPYC).", "Together these used 24 vCPU-minutes."]}}